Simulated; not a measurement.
{"formula": "RbTlZn2Cl6", "space_group": "C2/c", "property": "Bader charges", "method": {"name": "r²SCAN+rVV10, with Bader's analysis of the density", "program": "our DFT code", "known_error": "In our tests on over 100 crystals, our DFT code's and VASP's mean charges of an element differed by 0.01 e in the median, and by about 0.3 e at most, in perchlorates, where our DFT code's match a calculation with all the electrons."}, "notes": ["Sites are numbered by element in the order of the structure's list, and are given only where an element's atoms differ by 0.05 e or more.", "A Bader charge is not an oxidation state: in a salt it's usually smaller, and in an alloy it also counts how the atoms share the space.", "Our own script averages the atoms' charges, and gives any maximum of the density on a bond between two like atoms of a non-metal or metalloid to those atoms.", "The values leave out spin–orbit coupling.", "The remaining notes are on the crystal's structure and ground state.", "Without spin–orbit coupling, the gap in r²SCAN+rVV10 of a halide of Tl or Pb is typically about 10% too narrow.", "With spin–orbit coupling a gap in r²SCAN+rVV10 is usually too narrow, so it needn't be nearer the real one than the gap without."], "caution": "The crystal's structure or ground state is in some doubt; see the notes after the results.", "values": {"mean_charges_e": {"Rb": 0.87, "Tl": 0.78, "Zn": 1.17, "Cl": -0.67}, "charges_of_unlike_sites_e": {"Cl1": -0.69, "Cl2": -0.67, "Cl3": -0.64}, "mean_basin_volumes_Å3": {"Rb": 27.0, "Tl": 30.5, "Zn": 12.1, "Cl": 29.6}}, "structure": {"cell": {"a": 14.647, "b": 11.992, "c": 5.907, "beta": 89.73}, "sites": [["Rb", "4e", 0, 0.1209, 0.25], ["Tl", "4e", 0, 0.6168, 0.25], ["Zn", "8f", 0.2501, 0.4172, 0.3593], ["Cl", "8f", 0.1118, 0.1401, 0.7493], ["Cl", "8f", 0.111, 0.3645, 0.2526], ["Cl", "8f", 0.251, 0.3961, 0.7488]], "relaxed_in": "r²SCAN+rVV10", "starting_structure": "a calculated one from the Alexandria database"}, "ground_state": {"method": "r²SCAN+rVV10", "program": "our DFT code", "energy_above_hull_meV_per_atom": 5, "magnetic_order": "none"}, "notes_on_the_results": {"notes": ["The remaining notes are on the crystal's structure and ground state.", "The crystal's relaxation moved far from the starting structure."]}, "run_times": {"this_property": ["Our DFT code, r²SCAN+rVV10 single point with Bader charges (20 atoms, 80 k-points): 24 s on 16 vCPUs (Intel Xeon)."]}}